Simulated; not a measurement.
{"title": "Dissociative adsorption, on bare TiN(100): SiHCl₃ dissociates at its bond to Cl", "sort": "dissociative adsorption", "process": "Steps of this sort occur in chemical vapour and atomic layer deposition. These molecules and this surface are one of many combinations that were calculated for comparison, and need not be a working process.", "equation": "SiHCl₃ → SiHCl₂* + Cl*", "notation": "A star marks what is bound to the surface.", "surface": "bare TiN(100)", "molecules": ["SiHCl₃, trichlorosilane (TCS)"], "series": [{"series": "on several surfaces: SiHCl₃ dissociates at its bond to Cl", "what_changes": "the surface", "here": "bare TiN(100)"}, {"series": "on bare TiN(100): SiHL₃ dissociates at its bond to L", "what_changes": "the ligand L", "here": "Cl"}, {"series": "on bare TiN(100): a precursor of Si dissociates at its bond to Cl", "what_changes": "the rest of the precursor", "here": "SiHCl₃"}], "method": {"slab": "The slab was cut from the bulk crystal, with 4 atomic layers. The lowest 2 are held at the bulk's places. The cell has r²SCAN+rVV10's own lattice constants. For this record DFT relaxed all but the 52 held atoms of the slab's 104 (Ti₅₂N₅₂), in a periodic cell of 10.77 by 10.77 Å at 90° (1.16 nm²) that is 25 Å high.", "dft": "Plane-wave PAW DFT in our DFT code, with a cutoff of 510 eV (around which the plane waves fade out), a 3×3 mesh of k-points centred on Γ, Gaussian smearing of 0.2 eV and a dipole correction. Each gas is one molecule in a box, at the same cutoff. Structures were converged on r²SCAN+rVV10's own forces, to 0.03 eV/Å unless a doubt says otherwise, by our optimiser, in which a learned potential only chooses the next point. Each energy is then a single point with a search for lower electronic states, magnetic ones included. The values in rev-vdW-DF2 and RPBE are such single points on r²SCAN+rVV10's structures, and not those methods' own minima or saddles. RPBE has no dispersion term, so can put a state that dispersion binds, as it does a large adsorbed molecule, far too high.", "search": "Paths were searched with the potential PET-MAD (PET-MAD-S 1.6, learned from r²SCAN without spin), with D3(BJ) added. From 8 choices of reacting atoms it relaxed 215 poses with the bonds half made, tried to climb from 32 of them to saddles, and drove the bonds from 20 other starts, and found 24 paths, repeats included. The choices were of these sorts: with the molecule's Si brought to an N atom bonded to five Ti, and its Cl to a Ti atom bonded to five N; over one Ti atom; with the molecule's Si brought to a Ti atom bonded to five N, and its Cl to a Ti atom bonded to five N; with only the ligand brought to a Ti atom bonded to five N. A second learned potential made 187 further searches for saddles and relaxed 200 poses of the adsorbed gas. 6 of the lowest paths were then tried in DFT. The record gives one that runs downhill from the gas if there is one, and otherwise the lowest, preferring those without side reactions. Each saddle has a negative curvature in DFT, and was followed down on both sides. A lower path, or another reaction altogether, may exist. Any barrier between the gas and the path's start wasn't searched for in DFT.", "zero_point_terms": "They are harmonic, from the vibrations of 15 atoms at and around the reacting bonds, with all the others held. Each is for r²SCAN+rVV10's own states, and needn't suit a method whose value is between others.", "warnings": "The optimiser's points go through the program's interface for dynamics, which can warn of a trajectory's energy whenever the search jumps to an unrelated structure. A real change of electronic state at a given structure shows against its single point, and is then listed as a doubt."}, "known_errors": ["This sort of step missed our check against measurements. Against 10 barriers from the gas to the dissociation of H₂, CH₄ and NH₃ on elemental metals, derived from experiments, r²SCAN+rVV10 was off by 0.34 eV on average (55% of their mean size), and too low in 9. Of 24 differences over 0.3 eV between those cases, r²SCAN+rVV10 had the right sign in 24, and was off by 0.26 eV (35%) on average. Most of the references are for a rigid face, where ours relaxes. That of H₂ on Ru is on the way in from the gas, where ours is a later saddle. No precursor was checked.", "In 97 random steps of this kind, searched with one potential, a second search with twice the tries found a path more than 0.1 eV lower, or one with no barrier, in 16, where barriers averaged 0.9 eV. Three slower ones hadn't ended, and neither search can find a mechanism that wasn't among its routes.", "On our structures, mostly of non-metals, VASP's single points repeated 133 of r²SCAN+rVV10's barriers to 0.008 eV on average (1% of their mean size), and 159 reaction energies to 0.012 eV (1%). A finer k-mesh moved such values by under 0.01 eV on average (under 1%), and by 0.17 eV at most.", "Reactions weren't tested so.", "Energies are electronic ones, extrapolated to no smearing, with no zero-point, thermal or entropy terms and no spin–orbit coupling. They hold for this slab and coverage, and the slab's size wasn't varied for this case."], "reacting_bonds": {"site_and_mechanism": "with the molecule's Si brought to an N atom bonded to five Ti, and its Cl to a Ti atom bonded to five N", "bonds_to_break": ["Si105–Cl107"], "pairs_that_the_search_drew_together": ["Si105–N100", "Cl107–Ti90"]}, "outcome": "One saddle was found on the path.", "values": [{"quantity": "barrier", "definition": "The energy of the saddle less that of the path's start.", "eV": {"r²SCAN+rVV10": 0.39, "rev-vdW-DF2": 0.36, "RPBE": 0.19}, "agreement": "The slab's 2 methods with dispersion span 0.03 eV, or 8% of r²SCAN+rVV10's value.", "zero_point_term_to_add_eV": {"r²SCAN+rVV10": -0.02}}, {"quantity": "saddle's energy from the gas", "definition": "The energy of the saddle less that of the reactants apart. It's negative where the saddle lies below the gas's level.", "eV": {"r²SCAN+rVV10": -1.58, "rev-vdW-DF2": -1.3, "RPBE": -0.02}, "agreement": "The slab's 2 methods with dispersion agree on the sign, and span 0.28 eV, or 18% of r²SCAN+rVV10's value.", "zero_point_term_to_add_eV": {"r²SCAN+rVV10": 0.02}}, {"quantity": "reverse barrier", "definition": "The energy of the saddle less that of the path's end.", "eV": {"r²SCAN+rVV10": 0.25, "rev-vdW-DF2": 0.23, "RPBE": 0.34}, "agreement": "The slab's 2 methods with dispersion span 0.02 eV, or 8% of r²SCAN+rVV10's value.", "zero_point_term_to_add_eV": {"r²SCAN+rVV10": 0.0}}, {"quantity": "adsorption energy", "definition": "The energy of the path's start less that of the reactants apart. It's negative where the gas binds, before it reacts. Only places near the reacting sites were searched.", "eV": {"r²SCAN+rVV10": -1.97, "rev-vdW-DF2": -1.67, "RPBE": -0.21}, "agreement": "The slab's 2 methods with dispersion agree on the sign, and span 0.30 eV, or 15% of r²SCAN+rVV10's value. RPBE, without dispersion, has the same sign as r²SCAN+rVV10.", "zero_point_term_to_add_eV": {"r²SCAN+rVV10": 0.03}}, {"quantity": "reaction energy", "definition": "The energy of the path's end less that of the reactants apart. It's negative where the step releases energy. The product is the minimum in which this path ends, and may not be the lowest.", "eV": {"r²SCAN+rVV10": -1.83, "rev-vdW-DF2": -1.53, "RPBE": -0.35}, "agreement": "The slab's 2 methods with dispersion agree on the sign, and span 0.30 eV, or 16% of r²SCAN+rVV10's value. RPBE, without dispersion, has the same sign as r²SCAN+rVV10.", "zero_point_term_to_add_eV": {"r²SCAN+rVV10": 0.02}}, {"quantity": "reaction energy to the lowest product found", "definition": "The same equation's energy, to the lowest product of a separate search over sites and conformers, which a learned potential proposed and DFT relaxed. No path to that product was calculated. This case's series take this value. Its route or site, before it relaxed: with only the ligand brought to a Ti atom bonded to five N. In it Ti90 is bonded to N103, N98, N99, N100, N77 and Cl108; Si105 is bonded to H106, Cl109, Cl107 and Ti91; Cl108 is bonded to Ti90.", "eV": {"r²SCAN+rVV10": -2.5, "rev-vdW-DF2": -2.17, "RPBE": -0.98}, "agreement": "The slab's 2 methods with dispersion agree on the sign, and span 0.33 eV, or 13% of r²SCAN+rVV10's value. RPBE, without dispersion, has the same sign as r²SCAN+rVV10."}], "rate_constants": {"about": "log₁₀ of rates in s⁻¹ over one saddle at one site, by harmonic transition-state theory. Each takes its method's energies, and r²SCAN+rVV10's quantum vibrations of the atoms that the zero-point terms cover, with those under 50 cm⁻¹ raised to that. The spread is that of the methods with dispersion. It isn't the whole error, since tunnelling, other paths, anharmonic motion and the other atoms' entropy are left out. None is given where a barrier is too low for the theory, or from a molecule that the method binds by under 3kT. They haven't been checked against measurements, and aren't rates of growth or etching.", "tables": [{"of": "From the path's start over the saddle. The molecule can desorb instead, so this doesn't rank gases by how readily they react.", "rates": [{"celsius": 100, "log10_per_second": {"r²SCAN+rVV10": 7.9, "rev-vdW-DF2": 8.3, "RPBE": 10.6}, "spread_in_decades": 0.4}, {"celsius": 200, "log10_per_second": {"r²SCAN+rVV10": 9.1, "rev-vdW-DF2": 9.3, "RPBE": 11.2}, "spread_in_decades": 0.2}, {"celsius": 300, "log10_per_second": {"r²SCAN+rVV10": 9.8, "rev-vdW-DF2": 10.0, "RPBE": 11.6}, "spread_in_decades": 0.2}, {"celsius": 400, "log10_per_second": {"r²SCAN+rVV10": 10.3, "rev-vdW-DF2": 10.5, "RPBE": null}, "spread_in_decades": 0.2}]}, {"of": "Backwards from the path's end over the saddle.", "rates": [{"celsius": 100, "log10_per_second": {"r²SCAN+rVV10": 8.8, "rev-vdW-DF2": 9.0, "RPBE": 7.5}, "spread_in_decades": 0.2}, {"celsius": 200, "log10_per_second": {"r²SCAN+rVV10": 9.5, "rev-vdW-DF2": 9.7, "RPBE": 8.5}, "spread_in_decades": 0.2}, {"celsius": 300, "log10_per_second": {"r²SCAN+rVV10": 9.9, "rev-vdW-DF2": 10.1, "RPBE": 9.1}, "spread_in_decades": 0.2}, {"celsius": 400, "log10_per_second": {"r²SCAN+rVV10": 10.3, "rev-vdW-DF2": 10.4, "RPBE": 9.6}, "spread_in_decades": 0.1}]}]}, "states": {"about": "All of these are r²SCAN+rVV10's, unless a key names another method. An atom's number is its place in the cell, and a bonded neighbour is any atom within about 1.3 times the sum of the covalent radii, which at a saddle can be a mere contact. Energies count from the surface before the step, with any arriving gas far away. An imaginary wavenumber is from DFT's curvature along a direction that the optimiser's model gave, so its size is a lower limit. Stiff vibrations are the harmonic ones above 1300 cm⁻¹, of the atoms around the reacting bonds alone. Where a molecule has no bound empty level, its LUMO is a state of its box. A d band's centre is taken from 10 eV below the Fermi level to 5 eV above. The dipole is the whole cell's, and is positive where its positive end is on top.", "in_order": [{"state": "the surface before the step", "is": "a minimum", "bonded_neighbours_Å": {"Ti90": "N77 2.00, N99 2.12, N100 2.12, N98 2.12, N103 2.12", "N100": "Ti87 2.12, Ti88 2.12, Ti91 2.12, Ti90 2.12, Ti65 2.16"}, "bader_charges_e": {"Ti90": 1.84, "N100": -1.78}, "work_function_eV": 2.79, "d_band_centres_from_the_fermi_level_eV": {"Ti90": 0.6}, "dipole_e_Å": -0.14}, {"state": "the arriving gas", "is": "a molecule of SiHCl₃", "lengths_Å": {"Si105–Cl107": 2.03}, "stiff_vibrations_per_cm": [2303], "bonded_neighbours_Å": {"Si105": "H106 1.47, Cl107 2.03, Cl108 2.03, Cl109 2.03", "Cl107": "Si105 2.03"}, "bader_charges_e": {"Si105": 2.97, "Cl107": -0.77}, "homo_lumo_gap_eV": {"r²SCAN+rVV10": 7.45}}, {"state": "the path's start", "is": "a minimum", "energy_eV": -1.97, "lengths_Å": {"Si105–Cl107": 2.2, "Si105–N100": 1.72, "Cl107–Ti90": 2.66}, "stiff_vibrations_per_cm": [1866], "bonded_neighbours_Å": {"Ti90": "N98 2.01, N77 2.06, N99 2.12, N103 2.14, N100 2.26, Cl107 2.66", "N100": "Si105 1.72, Ti87 2.23, Ti88 2.26, Ti90 2.26, Ti91 2.27, Ti65 2.28", "Si105": "H106 1.54, N100 1.72, Cl107 2.20, Cl108 2.20, Cl109 2.27", "Cl107": "Si105 2.20, Ti90 2.66"}, "bader_charges_e": {"Ti90": 1.84, "N100": -2.12, "Si105": 2.9, "Cl107": -0.76, "sum over the atoms from the gas": -0.06}, "work_function_eV": 3.54, "dipole_e_Å": -0.65, "other_bonds_since_the_reactants": "Ti87–Cl109 and Ti88–Cl108 formed"}, {"state": "the saddle", "is": "a saddle", "energy_eV": -1.58, "lengths_Å": {"Si105–Cl107": 3.53, "Si105–N100": 1.68, "Cl107–Ti90": 2.72}, "imaginary_wavenumber_per_cm": 55, "stiff_vibrations_per_cm": [2269], "bonded_neighbours_Å": {"Ti90": "N98 2.01, N77 2.08, N99 2.12, N103 2.15, N100 2.30, Cl107 2.72", "N100": "Si105 1.68, Ti91 2.27, Ti90 2.30, Ti87 2.33, Ti88 2.33", "Si105": "H106 1.47, N100 1.68, Cl109 2.09, Cl108 2.11", "Cl107": "Ti90 2.72, Ti85 2.72"}, "bader_charges_e": {"Ti90": 1.86, "N100": -2.16, "Si105": 2.96, "Cl107": -0.74, "sum over the atoms from the gas": -0.02}, "work_function_eV": 3.66, "dipole_e_Å": -0.72, "other_bonds_since_the_reactants": "Ti85–Cl107, Ti87–Cl109 and Ti88–Cl108 formed, and Ti65–N100 parted"}, {"state": "the path's end", "is": "a minimum", "energy_eV": -1.83, "lengths_Å": {"Si105–Cl107": 4.8, "Si105–N100": 1.68, "Cl107–Ti90": 3.86}, "stiff_vibrations_per_cm": [2236], "bonded_neighbours_Å": {"Ti90": "N77 2.00, N98 2.00, N99 2.11, N103 2.13, N100 2.27", "N100": "Si105 1.68, Ti91 2.27, Ti90 2.27, Ti88 2.33, Ti87 2.34", "Si105": "H106 1.48, N100 1.68, Cl109 2.09, Cl108 2.09", "Cl107": "Ti85 2.36"}, "bader_charges_e": {"Ti90": 1.83, "N100": -2.17, "Si105": 2.96, "Cl107": -0.71, "sum over the atoms from the gas": 0.01}, "work_function_eV": 3.7, "dipole_e_Å": -0.75, "other_bonds_since_the_reactants": "Ti85–Cl107, Ti87–Cl109 and Ti88–Cl108 formed, and Ti65–N100 parted"}]}, "structures": {"about": "Positions in Å of the reacting groups and the atoms that hold them, with the vacuum along +z. The slab is periodic in its plane, so two bonded atoms may be printed a cell apart. The minima and saddles are r²SCAN+rVV10's.", "the path's start": "Ti65 5.38 5.38 10.29; N77 5.80 3.32 10.25; Ti85 4.13 0.80 12.23; Ti87 3.19 4.96 12.31; Ti88 4.96 7.59 12.30; Ti90 5.82 3.19 12.30; Ti91 7.57 5.81 12.28; N98 6.22 1.22 12.39; N99 3.72 2.88 12.35; N100 5.36 5.38 12.57; N103 7.89 3.72 12.35; Si105 5.55 5.42 14.28; H106 7.05 5.71 14.39; Cl107 5.99 3.37 14.94; Cl108 5.18 7.48 14.94; Cl109 3.40 4.99 14.88", "the saddle": "Ti65 5.38 5.38 10.18; N77 5.79 3.32 10.28; Ti85 4.15 0.83 12.35; Ti87 3.18 4.95 12.29; Ti88 4.96 7.59 12.30; Ti90 5.80 3.15 12.35; Ti91 7.55 5.79 12.26; N98 6.27 1.21 12.26; N99 3.69 2.92 12.27; N100 5.40 5.36 12.86; N103 7.87 3.71 12.40; Si105 5.16 5.49 14.52; H106 6.10 4.84 15.46; Cl107 5.01 1.96 14.67; Cl108 5.16 7.53 15.05; Cl109 3.21 4.93 15.02", "the path's end": "Ti65 5.38 5.39 10.17; N77 5.79 3.32 10.25; Ti85 4.13 0.80 12.45; Ti87 3.18 4.95 12.29; Ti88 4.96 7.58 12.28; Ti90 5.81 3.21 12.25; Ti91 7.56 5.81 12.25; N98 6.23 1.25 12.34; N99 3.73 2.91 12.33; N100 5.42 5.36 12.84; N103 7.87 3.73 12.39; Si105 5.21 5.50 14.50; H106 6.20 4.85 15.39; Cl107 4.16 0.83 14.81; Cl108 5.14 7.52 15.05; Cl109 3.33 4.78 15.05"}, "run_times": ["search for the step's paths with the learned potential PET-MAD and D3(BJ) (109 atoms): 2,632 s on 16 vCPUs (AMD EPYC).", "first guesses at the step's saddles with the learned potential PET-MAD and D3(BJ) (109 atoms): 493 s on 16 vCPUs (AMD EPYC).", "searches for saddles and their ends with a learned potential, and not DFT, 3 runs (109 atoms): 32 to 341 s each on one shared H100.", "turning groups about their bonds, with no energies: 2 s on 4 vCPUs (Intel Xeon).", "relaxations with a learned potential, and not DFT, 2 runs (109 atoms): 16 to 61 s each on one shared H100.", "checks of the proposed structures with the learned potential PET-MAD and D3(BJ), 2 runs (109 atoms): 16 to 73 s each on 8 vCPUs (AMD EPYC, Intel Xeon).", "r²SCAN+rVV10 relaxation in our DFT code, with the learned potential PET-MAD choosing the steps, 7 runs (104 to 109 atoms): 154 to 489 s each on 16 vCPUs (AMD EPYC, Intel Xeon).", "r²SCAN+rVV10 single point in our DFT code, with a search for lower electronic states, 10 runs (104 to 109 atoms): 514 to 3,122 s each on 16 vCPUs (AMD EPYC, AMD EPYC 9755, Intel Xeon, Intel Xeon Platinum 8488C).", "r²SCAN+rVV10 relaxation of a molecule in our DFT code, with the learned potential PET-MAD choosing the steps (5 atoms): 20 s on 8 vCPUs (AMD EPYC).", "r²SCAN+rVV10 single point of a molecule in our DFT code, with a search for lower electronic states (5 atoms): 20 s on 8 vCPUs (AMD EPYC).", "r²SCAN+rVV10 search for saddles and their ends in our DFT code, with the learned potential PET-MAD choosing the steps (109 atoms): 4,768 s on 16 vCPUs (Intel Xeon).", "search for the lowest product with the learned potential PET-MAD and D3(BJ) (109 atoms): 391 s on 16 vCPUs (AMD EPYC).", "rev-vdW-DF2 single point in our DFT code, with a search for lower electronic states, 2 runs (104 to 109 atoms): 426 to 604 s each on 16 vCPUs (AMD EPYC, Intel Xeon).", "RPBE single point in our DFT code, with a search for lower electronic states, 2 runs (104 to 109 atoms): 472 to 520 s each on 16 vCPUs (AMD EPYC, Intel Xeon).", "rev-vdW-DF2 single point of a molecule in our DFT code, with a search for lower electronic states (5 atoms): 22 s on 8 vCPUs (AMD EPYC).", "RPBE single point of a molecule in our DFT code, with a search for lower electronic states (5 atoms): 14 s on 8 vCPUs (AMD EPYC).", "rev-vdW-DF2 single points on 3 structures in our DFT code, with a search for lower electronic states (109 atoms): 1,112 s on 16 vCPUs (Intel Xeon).", "RPBE single points on 3 structures in our DFT code, with a search for lower electronic states (109 atoms): 2,165 s on 16 vCPUs (Intel Xeon).", "r²SCAN+rVV10 force constants by finite differences in our DFT code, 4 runs (104 to 109 atoms): 2,301 to 8,930 s each on 16 vCPUs (AMD EPYC, Intel Xeon).", "r²SCAN+rVV10 force constants by finite differences in our DFT code (5 atoms): 85 s on 8 vCPUs (AMD EPYC)."]}